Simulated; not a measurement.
{"formula": "NpSeBr", "space_group": "Pmmn", "property": "effective masses", "method": {"name": "r²SCAN+rVV10 without spin–orbit coupling or phonons, as the bare bands' conductivity masses, averaged over each edge's carriers at 300 K", "program": "The DFT code and BoltzTraP2 26.3.1", "known_error": "We have no test on magnets or on bands as narrow as its electrons', whose masses depend strongly on the functional, and whose real carriers often hop as small polarons."}, "notes": ["The layers lie in the ab plane.", "A carrier's mass is the harmonic mean over directions.", "The distance to the next band is the least at one k-point, among the states within 0.1 eV of the edge.", "The moments are held in their order, which a real crystal may have lost at 300 K. Another order, even of nearly the same energy, can halve or double a heavy mass.", "Values are capped at 50 mₑ. A heavier mass is only rough, and the interpolation's noise can make it far too light.", "In reality an actinide's 5f bands are much changed by spin–orbit coupling and by correlation, which are left out, so the figures for any edge that is made of them are only a rough guide.", "The remaining notes are on the crystal's structure and ground state.", "A partly filled 5f shell has several states in r²SCAN, and a calculation can end in one that is up to 0.1 eV per atom above the lowest, with another gap and another ranking of the magnetic orders.", "The ground state's moments on neptunium are the spins alone, without the orbital moments that spin–orbit coupling brings. The real moments on neptunium, and their order, may be quite different, or they may vanish.", "r²SCAN puts the filled 5f levels of neptunium too high and the empty ones too low, so the real gap may be much wider than r²SCAN's.", "With spin–orbit coupling a gap in r²SCAN+rVV10 is usually too narrow, so it needn't be nearer the real one than the gap without.", "r²SCAN+rVV10 can choose the wrong magnetic order, or give one to a crystal that really has none."], "caution": "Some of these results are doubtful; see the notes after them.", "structure": {"origin_choice": 2, "cell": {"a": 4.361, "b": 5.731, "c": 7.815}, "sites": [["Np", "2a", 0.25, 0.25, 0.1619], ["Se", "2b", 0.25, 0.75, 0.0928], ["Br", "2b", 0.25, 0.75, 0.5912]], "relaxed_in": "r²SCAN+rVV10", "starting_structure": "a calculated one from the Alexandria database"}, "values": {"electron_mass_mₑ": 5.1, "electron_masses_by_direction_mₑ": {"along b": 3.2, "along a": 4.0, "along c": 40}, "electron_mass_within_layers_mₑ": 3.6, "electron_density_of_states_mass_mₑ": 5.9, "effective_density_of_conduction_states_at_300_K_per_cm3": 3.6e+20, "distance_to_the_next_conduction_band_of_its_spin_eV": 0.0, "hole_mass_mₑ": 3.0, "hole_masses_by_direction_mₑ": {"along b": 1.0, "along a": "over 50", "along c": "over 50"}, "hole_mass_within_layers_mₑ": 2.0, "hole_density_of_states_mass_mₑ": 7.2, "effective_density_of_valence_states_at_300_K_per_cm3": 4.8e+20, "distance_to_the_next_valence_band_of_its_spin_eV": 0.27}, "ground_state": {"method": "r²SCAN+rVV10", "program": "dft", "energy_above_hull_meV_per_atom": 63, "magnetic_order": "antiferromagnetic", "kind_of_order_is_decided_in_this_method": false}, "notes_on_the_results": {"notes": ["Holes: 1.02 mₑ along b, 93 along a and 100 along c, with a harmonic mean of 3.00. Within the layers the mass runs from 1.02 mₑ along b to 93 along a, with a harmonic mean of 2.02, or 2.00 with the heavier counted as 50. Their density-of-states mass, with all bands and valleys, is 7.18 mₑ. At the edge's own wavevector, the next band of its spin lies 0.43 eV lower. Among the states within 0.1 eV of the edge, that vertical distance falls to about 0.27 eV.", "The gap of these bands, 1.23 eV, is well under HSE06's, 2.38, so their edges may be other states than the real ones, or have other shapes.", "The magnetic cell is twice as large as the crystal's primitive cell. That folds the bands, so the next band can be the same one, brought from another wavevector.", "The remaining notes are on the crystal's structure and ground state.", "Its orders lie further apart than couplings of spins could put them, mostly by their fillings of the 5f orbitals, so the order is in doubt."]}, "run_times": {"this_property": ["r²SCAN+rVV10 single point with band energies, 6 runs (12 atoms, 120 k-points, spin-polarised): from 47 s (bands at 46 k-points) to 2.9 min (bands at 320 k-points) on 16 vCPUs, summing to 11 min.", "BoltzTraP2, band interpolation and Boltzmann transport (12 atoms, 20 bands, 537 irreducible k-points): 7 s on 4 vCPUs (Intel Xeon).", "Together these used 2.9 vCPU-hours."]}}